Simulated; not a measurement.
{"formula": "HoCu3Fe4O12", "space_group": "Im-3", "property": "refractive index and optical absorption", "method": {"name": "r²SCAN+U by independent particles, moved to HSE06's gap, without excitons, local fields, phonons or spin–orbit coupling", "program": "our DFT code", "known_error": "We have no test on magnets or with 4f electrons held in the core, and in our tests on 54 other crystals with direct gaps over 1.2 eV, it missed the refractive index measured below the gap by 3% on average."}, "notes": ["The onsets share the error of HSE06's gap. In our tests on 44 magnetic insulators of 3d metals, HSE06 missed the measured gap, mostly an edge of absorption, by 0.7 eV on average, and was usually too wide.", "The remaining notes are on the crystal's structure and ground state.", "The measured crystal that matches it was made under high pressure, and may be only metastable at normal pressure.", "Ho is calculated as trivalent, with its 4f electrons held in the core, so their moment and levels are left out. Its PAW file is pslibrary's, regenerated with an added f projector that was set by agreement with VASP.", "r²SCAN binds monovalent Cu in oxides too weakly against divalent Cu and the metal, by about 0.1 eV for each Cu atom in our test against measurement. So it makes Cu₂O unstable against CuO and Cu, though the real one is stable.", "In our tests on oxides, the gap in r²SCAN with a U missed measured ones by 0.5 eV on average, and was about as often too wide as too narrow.", "r²SCAN+U can choose the wrong magnetic order, or give one to a crystal that really has none."], "caution": "Some of these results are doubtful; see the notes after them.", "structure": {"cell": {"a": 7.357}, "sites": [["Ho", "2a", 0, 0, 0], ["Cu", "6b", 0, 0.5, 0.5], ["Fe", "8c", 0.25, 0.25, 0.25], ["O", "24g", 0, 0.1644, 0.3078]], "relaxed_in": "r²SCAN+U (U = 2.5 eV on Fe)", "starting_structure": "a measured one from the Crystallography Open Database"}, "values": {"refractive_index_at_long_wavelengths": 2.84, "electronic_permittivity": 8.07, "refractive_index_at_589_nm": 4.12, "abbe_number": null, "onset_of_direct_absorption_at_1_per_μm_eV": 2.05, "onset_above_band_gap_eV": 0.0, "onset_of_direct_absorption_at_10_per_μm_eV": 2.18, "direct_absorption_at_589_nm_per_μm": 3.7, "efficiency_of_an_ideal_solar_cell_0.5_μm_thick_by_direct_absorption_percent": 21.6}, "ground_state": {"method": "r²SCAN+U", "program": "our DFT code", "energy_above_hull_meV_per_atom": 28, "magnetic_order_without_4f_moments": "antiferromagnetic"}, "notes_on_the_results": {"notes": ["Every transition is moved up by 1.09 eV, which makes the least direct gap 2.05 eV, as in HSE06. That is also its band gap.", "The transition across r²SCAN+U's least direct gap is weak: its Kane energy 2|p|²/m is 0.21 eV, as a mean over polarisations. Several states lie at each end, and the Kane energy is summed over those at one end. The first transition at that point whose mean Kane energy is 1 eV or more lies 0.25 eV higher.", "Up to 9 eV, the mean ε₂, smoothed, has peaks of 15 at 2.4 eV, 7.7 at 4.2 eV and 11 at 5.3 eV.", "Light of 589 nm lies above the direct gap, so the index there is the real part of a complex one, which we haven't tested and which can change fast with the wavelength. The index doesn't rise from 656 nm to 486, where it is 3.50 and 2.92, so it has no Abbe number.", "Sunlight (AM1.5G) offers 13.6 mA/cm² above the band gap of 2.05 eV, of which a film 500 nm thick on a mirror, with no reflection at its front, absorbs 13.4. With only the radiative loss of a perfect absorber with that gap, a film's efficiency would be 21.6%. That is as uncertain as the absorption near the edge.", "The shift exceeds the gap that it corrects, so the strength of the absorption near the edge is uncertain. Where that absorption is strong, the index is uncertain too, even at long wavelengths. In a magnet one shift for all transitions is crude, and those within an ion's own shell, which colour many such crystals, are missing. The 4f electrons of Ho are held in the core, so every transition from or to them is missing, and the real crystal can absorb light below these onsets."]}, "run_times": {"this_property": ["Our DFT code, HSE06 single point with band energies (40 atoms, 3×3×3 k-mesh, bands at 4 k-points, spin-polarised): 5.7 min on 32 vCPUs (AMD EPYC).", "Our DFT code, r²SCAN+U single point with independent-particle optics, 2 runs (40 atoms, 5×5×5 k-mesh, spin-polarised): 30 s (1 k-point for the optics, 99 empty bands) and 14 min (147 empty bands) on 16 vCPUs (AMD EPYC).", "Together these used 6.8 vCPU-hours."]}}